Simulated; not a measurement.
{"formula": "CeHf3O8", "space_group": "P-1", "property": "surface energy and band edges", "of": {"face": "(1 1 -2)", "termination": "2 O, with 3 O at 0.44 Å beneath it as cut"}, "method": {"name": "r²SCAN on a slab", "program": "dft"}, "notes": ["The cut breaks 10.7 Hf–O (2.01 to 2.26 Å) and 2.1 Ce–O (2.33 Å) bonds per nm², for the two new faces together.", "The slab is bare and stoichiometric. A learned potential (PET-OMat) chose its cut and starting positions, from which r²SCAN relaxed it.", "The values leave out spin–orbit coupling.", "The remaining notes are on the crystal's structure and ground state.", "The gap in r²SCAN is typically 20 to 30% too narrow, by our tests."], "caution": "Some of these results are doubtful; see the notes after them.", "values": {"surface_energy_J_per_m2": null, "ionisation_energy_eV": null, "electron_affinity_eV": null}, "structure": {"cell": {"a": 5.239, "b": 5.429, "c": 10.404, "alpha": 89.47, "beta": 88.98, "gamma": 82.34}, "sites": [["Ce", "2i", 0.2369, 0.2131, 0.2633], ["Hf", "2i", 0.2225, 0.7101, 0.4822], ["Hf", "2i", 0.2289, 0.2222, 0.7698], ["Hf", "2i", 0.2333, 0.7095, 0.9865], ["O", "2i", 0.0119, 0.4838, 0.1216], ["O", "2i", 0.0455, 0.9601, 0.1212], ["O", "2i", 0.0505, 0.465, 0.6238], ["O", "2i", 0.065, 0.9808, 0.6203], ["O", "2i", 0.4281, 0.9067, 0.8629], ["O", "2i", 0.4434, 0.8539, 0.3464], ["O", "2i", 0.4483, 0.3687, 0.4094], ["O", "2i", 0.4683, 0.3985, 0.8906]], "relaxed_in": "r²SCAN", "starting_structure": "an ordered model of a disordered alloy, made by putting other elements into a structure from the Materials Project or the Crystallography Open Database and relaxing it with the learned potential PET-OMat", "slab": {"atoms": 96, "thickness_A": 12.6, "surface_cell": {"a": 7.02, "b": 13.26, "gamma": 89.0}}}, "ground_state": {"method": "r²SCAN", "program": "dft", "energy_above_hull_meV_per_atom": 62, "magnetic_order": "none"}, "notes_on_the_results": {"notes": ["More than 3.5 Å below the face, neighbouring atoms move 0.5 Å against each other as the slab relaxes, so it may no longer be a piece of this crystal. So its figures are unreliable, and none is given as a value."], "on_the_method": {"known_error": "None applies, since it gives no value."}}, "run_times": {"this_property": ["The learned potential PET-OMat, first guess at the structure, which DFT may not use (24 atoms): 11 s on 4 vCPUs (AMD EPYC).", "The learned potential PET-OMat, screening and relaxations of candidate slabs, 3 runs (at most 128 atoms): from 91 s (1 face) to 6.2 min (18 faces) on 16 vCPUs (AMD EPYC), summing to 9.7 min.", "r²SCAN relaxation in a fixed cell, 5 runs (cell with vacuum): from 2.7 min (48 atoms, 8 k-points, 7 steps) to 32 min (96 atoms, 6 k-points, 15 steps) on 16 vCPUs, summing to 71 min.", "r²SCAN single point, 9 runs: from 13 s (24 atoms, 48 k-points) to 7.0 min (120 atoms, 8 k-points, cell with vacuum) on 16 vCPUs, summing to 17 min.", "r²SCAN single point (24 atoms, 40 k-points): 31 s on 4 vCPUs (AMD EPYC).", "r²SCAN single point with band energies, 3 runs: from 14 s (24 atoms, 50 k-points, bands at 1 k-point) to 15 min (120 atoms, 8 k-points, bands at 22 k-points, cell with vacuum) on 16 vCPUs (AMD EPYC), summing to 18 min.", "r²SCAN single point with band energies (24 atoms, 24 k-points, bands at 1 k-point): 25 s on 4 vCPUs (AMD EPYC).", "HSE06 single point with band energies (24 atoms, 50 k-points, bands at 3 k-points): 6.2 min on 16 vCPUs (AMD EPYC).", "HSE06 single point (72 atoms, 3 k-points, cell with vacuum): 8.3 min on 32 vCPUs (AMD EPYC).", "HSE06 single point (48 atoms, 6 k-points, cell with vacuum): 24 min on 16 vCPUs (AMD EPYC).", "Together these used 44 vCPU-hours.", "These runs were for 3 cuts of its faces together."]}}